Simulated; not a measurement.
{"formula": "KEuVSe4", "space_group": "P2_1/m", "property": "Mössbauer parameters", "of": {"nucleus": "151Eu"}, "method": {"name": "r²SCAN+rVV10", "program": "dft", "known_error": "In our tests its isomer shifts missed 26 measured ones by 1.3 mm/s on average, of a range of 14."}, "notes": ["The parameters are for atoms at rest. Velocities are for the γ ray of 21.54 keV. The coupling is eQVzz, for the ground level's tabulated quadrupole moment Q of +903 mb (Stone, IAEA, INDC(NDS)-0833, 2021).", "The isomer shift is against EuF₃, from the density at the nucleus by a straight line that is fitted to the measured shifts of 26 sites. It spreads the shifts of Eu(II) about half as widely again as they are measured. For Eu(III) it has held only in oxides and a fluoride. Beside Cl and Br, r²SCAN left that ion partly divalent, and its shift 4 mm/s too low. We haven't compared this nucleus's calculated couplings with measured ones.", "Spin–orbit coupling is left out, which can move the gradients at and beside Eu. In our tests it moved some heavy elements' by next to nothing, and Bi's in Bi₂Se₃ by over half.", "The gradients are those of the magnetic state, whose order, uneven filling of the orbitals or slight distortion can give a site a gradient or an asymmetry that the structure's symmetry forbids.", "The remaining notes are on the crystal's structure and ground state.", "r²SCAN can make the volume of a compound of divalent Eu 5% too small.", "r²SCAN puts europium's filled 4f states too high, so the real gap may be much wider than r²SCAN's.", "r²SCAN+rVV10 can choose the wrong magnetic order, or give one to a crystal that really has none."], "caution": "The crystal's structure or ground state is in some doubt; see the notes after the results.", "values": {"sites": {"Eu": {"isomer_shift_mm_per_s": -10.3, "quadrupole_coupling_mm_per_s": 9.2, "Vzz_1e21_V_per_m2": 7.32, "asymmetry": 0.7, "Vzz_axis": "along b"}}}, "structure": {"cell": {"a": 6.796, "b": 6.831, "c": 8.933, "beta": 108.05}, "sites": [["K", "2e", 0.2249, 0.25, 0.4306], ["Eu", "2e", 0.2701, 0.25, 0.9528], ["V", "2e", 0.7072, 0.25, 0.8105], ["Se", "2e", 0.8951, 0.25, 0.0698], ["Se", "2e", 0.9098, 0.25, 0.6504], ["Se", "4f", 0.4848, 0.5092, 0.7608]], "relaxed_in": "r²SCAN+rVV10", "starting_structure": "a calculated one from the Open Quantum Materials Database"}, "ground_state": {"method": "r²SCAN+rVV10", "program": "dft", "energy_above_hull_meV_per_atom": 6, "magnetic_order": "ferromagnetic", "kind_of_order_is_decided_in_this_method": false}, "notes_on_the_results": {"notes": ["No hyperfine field is given, since in our tests at Eu and Gd its contact part was 3 to 8 times the whole measured field.", "The remaining notes are on the crystal's structure and ground state.", "The magnetic order is undecided, since the lowest states are too close to rank with confidence."]}, "run_times": {"this_property": ["r²SCAN+rVV10 single point with electric field gradients, 2 runs (14 atoms, spin-polarised): 73 s (240 k-points) and 3.7 min (490 k-points) on 16 vCPUs."]}}